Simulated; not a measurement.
{"formula": "K5AuP2", "space_group": "P6_3/mmc", "property": "electronic permittivity and Born charges", "method": {"name": "HSE06 perturbation theory, with the ions held, on the structure from r²SCAN+rVV10", "program": "dft", "known_error": "In our tests of HSE06 on 19 crystals without moments, the electronic permittivity was typically 2% from the measured one, and at worst 35% too low."}, "notes": ["The indices and the reflectance, at normal incidence, hold well below the gap and above the vibrations, and the polarisability is by Clausius and Mossotti's relation. A single permittivity is a mean over directions, and the single index and the reflectance follow from the mean electronic permittivity. The principal indices are listed lowest first, and the birefringence is their spread.", "Tensors have x along a and y in the plane of a and b, and a Born tensor is that of the atom at its site's listed position, with a row for each direction of the field. An element's sites are numbered in the structure's order.", "The structure's stability wasn't tested in HSE06.", "The values leave out spin–orbit coupling."], "caution": "Some of these results are doubtful; see the notes after them.", "values": {"electronic_permittivity": 5.03, "refractive_index": 2.24, "principal_refractive_indices": [2.077, 2.077, 2.543], "birefringence": 0.465, "reflectance_below_the_gap": 0.147, "electronic_polarisability_Å3_per_formula_unit": 34.6, "electronic_permittivity_tensor": [[4.31, 0, 0], [0, 4.31, 0], [0, 0, 6.46]], "born_charges_e": [{"site": "K1", "mean": 0.98, "tensor": [[1.17, 0, 0], [0, 1.17, 0], [0, 0, 0.59]]}, {"site": "K2", "mean": 0.94, "tensor": [[1.0, 0, 0], [0, 1.0, 0], [0, 0, 0.82]]}, {"site": "K3", "mean": 1.05, "tensor": [[0.86, 0, 0], [0, 0.86, 0], [0, 0, 1.44]]}, {"site": "Au", "mean": -0.25, "tensor": [[-1.28, 0, 0], [0, -1.28, 0], [0, 0, 1.8]]}, {"site": "P", "mean": -2.36, "tensor": [[-1.81, 0, 0], [0, -1.81, 0], [0, 0, -3.46]]}]}, "structure": {"cell": {"a": 5.597, "c": 18.645}, "sites": [["K", "2c", "1/3", "2/3", 0.25], ["K", "4e", 0, 0, 0.1466], ["K", "4f", "1/3", "2/3", 0.049], ["Au", "2d", "1/3", "2/3", 0.75], ["P", "4f", "1/3", "2/3", 0.6221]], "relaxed_in": "r²SCAN+rVV10", "starting_structure": "a measured one from the Crystallography Open Database"}, "ground_state": {"method": "r²SCAN+rVV10", "program": "dft", "energy_above_hull_meV_per_atom": 0, "magnetic_order": "none"}, "notes_on_the_results": {"notes": ["Where the gap without exact exchange is narrow or closed, as it is here, HSE06's electronic permittivity can be far off.", "The remaining notes are on the crystal's structure and ground state.", "At its size, the gap in r²SCAN+rVV10 is typically 20 to 40% too narrow, by our tests, and can be under half the real one."]}, "run_times": {"this_property": ["HSE06 single point (16 atoms, 32 k-points): 16 s on 16 vCPUs (AMD EPYC).", "HSE06 DFPT permittivity and Born charges with their ground state (16 atoms, 32 k-points, further k-points of its own for the field's response): 3.3 min on 32 vCPUs (Intel Xeon).", "Together these used 1.8 vCPU-hours."]}}